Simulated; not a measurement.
{"formula": "Ag2CdGeS4", "space_group": "I-42m", "property": "refractive index and optical absorption", "method": {"name": "r²SCAN by independent particles, moved to HSE06's gap, without excitons, local fields, phonons or spin–orbit coupling", "program": "dft", "known_error": "In our tests on 54 crystals with direct gaps over 1.2 eV, it missed the refractive index measured below the gap by 3% on average, while Abbe numbers were about a quarter too high, and absorption near the edge was often only half the measured."}, "notes": ["The onsets share the error of HSE06's gap. In our tests on 80 compounds of Cu or Ag, HSE06 missed the measured gap by 0.35 eV on average, and was usually too narrow.", "The remaining notes are on the crystal's structure and ground state.", "r²SCAN puts Cu's and Ag's filled d levels too high, so such a compound's gap is typically 0.6 to 1.1 eV too narrow, and can close."], "caution": "Some of these results are doubtful; see the notes after them.", "structure": {"cell": {"a": 5.608, "c": 11.711}, "sites": [["Ag", "4d", 0, 0.5, 0.25], ["Cd", "2a", 0, 0, 0], ["Ge", "2b", 0, 0, 0.5], ["S", "8i", 0.2248, 0.2248, 0.3847]], "relaxed_in": "r²SCAN", "starting_structure": "a calculated one from the Alexandria database"}, "values": {"refractive_index_at_long_wavelengths": 2.47, "electronic_permittivity": 6.11, "refractive_index_at_589_nm": 2.7, "refractive_index_at_589_nm_by_polarisation": {"across c": 2.62, "along c": 2.87}, "birefringence_at_long_wavelengths": 0.078, "birefringence_at_589_nm": 0.256, "abbe_number": null, "onset_of_direct_absorption_at_1_per_μm_eV": 1.68, "onset_above_band_gap_eV": 0.04, "onset_of_direct_absorption_at_10_per_μm_eV": 2.9, "direct_absorption_at_589_nm_per_μm": 3.4, "efficiency_of_an_ideal_solar_cell_0.5_μm_thick_by_direct_absorption_percent": 27.6}, "ground_state": {"method": "r²SCAN", "program": "dft", "energy_above_hull_meV_per_atom": 15, "magnetic_order": "none"}, "notes_on_the_results": {"notes": ["Every transition is moved up by 0.69 eV, which makes the least direct gap 1.64 eV, as in HSE06. That is also its band gap.", "The transition across r²SCAN's least direct gap, at Γ, is allowed: its Kane energy 2|p|²/m is 2.9 eV, as a mean over polarisations (4.4 across c and 0.00 along c). That is summed over the 2 transitions within about 0.03 eV of the lowest.", "Some polarisation reaches 1 per μm at 1.66 eV, and at 2.08 eV all of them do, a spread of 0.41 eV. By axis, it is first reached at 1.66 eV across c and 2.08 eV along c.", "Up to 9 eV, the mean ε₂, smoothed, has peaks of 2.9 at 3.5 eV, 6.6 at 5.1 eV, 8.0 at 5.9 eV and 7.9 at 7.9 eV.", "Light of 589 nm lies above the direct gap, so the index there is the real part of a complex one, which we haven't tested and which can change fast with the wavelength. The mean index rises by 0.0353 from 656 to 486 nm, for an Abbe number of 48.2, which doesn't count, since the crystal absorbs at or near those wavelengths.", "Sunlight (AM1.5G) offers 24.2 mA/cm² above the band gap of 1.64 eV, of which a film 500 nm thick on a mirror, with no reflection at its front, absorbs 22.3. With only the radiative loss of a perfect absorber with that gap, a film's efficiency would be 27.6%.", "The remaining notes are on the crystal's structure and ground state.", "The crystal lies 15 meV per atom above another structure of this formula, one from the Materials Project in space group Pna2_1."]}, "run_times": {"this_property": ["HSE06 single point with band energies (8 atoms, 75 k-points, bands at 2 k-points): 33 s on 16 vCPUs (AMD EPYC).", "r²SCAN single point with independent-particle optics, 2 runs (8 atoms, 200 k-points): 9 s (1 k-point for the optics, 13 empty bands) and 1.9 min (35 empty bands) on 4 vCPUs (AMD EPYC).", "Together these used 17 vCPU-minutes."]}}